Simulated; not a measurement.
{"formula": "Ba4Pb2Zn4B14O31", "space_group": "P1", "property": "Bader charges", "method": {"name": "r²SCAN, with Bader's analysis of the density", "program": "our DFT code", "known_error": "In our tests on over 100 crystals, our DFT code's and VASP's mean charges of an element differed by 0.01 e in the median, and by about 0.3 e at most, in perchlorates, where our DFT code's match a calculation with all the electrons."}, "notes": ["Sites are numbered by element in the order of the structure's list, and are given only where an element's atoms differ by 0.05 e or more.", "A Bader charge is not an oxidation state: in a salt it's usually smaller, and in an alloy it also counts how the atoms share the space.", "Our own script averages the atoms' charges, and gives any maximum of the density on a bond between two like atoms of a non-metal or metalloid to those atoms.", "The values leave out spin–orbit coupling.", "The remaining notes are on the crystal's structure and ground state.", "The gap in r²SCAN is typically 20 to 30% too narrow, by our tests.", "With spin–orbit coupling a gap in r²SCAN is usually too narrow, so it needn't be nearer the real one than the gap without."], "caution": "The crystal's structure or ground state is in some doubt; see the notes after the results.", "structure": {"cell": {"a": 7.021, "b": 7.063, "c": 16.114, "alpha": 79.03, "beta": 82.62, "gamma": 60.36}, "sites": [["Ba", "1a", 0, 0, 0], ["Ba", "1a", 0.0173, 0.5665, 0.2492], ["Ba", "1a", 0.2805, 0.4159, 0.837], ["Ba", "1a", 0.7466, 0.1512, 0.3991], ["Pb", "1a", 0.431, 0.0267, 0.616], ["Pb", "1a", 0.6815, 0.4341, 0.6222], ["Zn", "1a", 0.067, 0.4772, 0.4699], ["Zn", "1a", 0.3509, 0.2845, 0.0743], ["Zn", "1a", 0.6619, 0.2845, 0.1733], ["Zn", "1a", 0.9578, 0.0899, 0.7819], ["B", "1a", 0.1161, 0.5362, 0.6315], ["B", "1a", 0.1263, 0.9665, 0.2141], ["B", "1a", 0.2413, 0.7678, 0.4169], ["B", "1a", 0.3597, 0.044, 0.4248], ["B", "1a", 0.3768, 0.0835, 0.2616], ["B", "1a", 0.3916, 0.919, 0.8274], ["B", "1a", 0.5024, 0.8721, 0.0155], ["B", "1a", 0.5124, 0.6952, 0.2337], ["B", "1a", 0.6298, 0.6465, 0.4238], ["B", "1a", 0.6397, 0.4833, 0.9874], ["B", "1a", 0.6606, 0.5243, 0.8238], ["B", "1a", 0.7813, 0.7981, 0.8325], ["B", "1a", 0.8879, 0.6009, 0.0366], ["B", "1a", 0.9412, 0.9554, 0.6248], ["O", "1a", 0.078, 0.5652, 0.0642], ["O", "1a", 0.083, 0.7273, 0.3994], ["O", "1a", 0.0883, 0.7348, 0.6492], ["O", "1a", 0.1536, 0.1107, 0.2495], ["O", "1a", 0.1866, 0.0852, 0.8373], ["O", "1a", 0.1923, 0.9701, 0.4342], ["O", "1a", 0.3037, 0.3544, 0.6618], ["O", "1a", 0.3059, 0.7565, 0.2063], ["O", "1a", 0.3247, 0.1905, 0.4848], ["O", "1a", 0.336, 0.0792, 0.0166], ["O", "1a", 0.3683, 0.1588, 0.3408], ["O", "1a", 0.4099, 0.2319, 0.1947], ["O", "1a", 0.4397, 0.722, 0.8066], ["O", "1a", 0.4595, 0.6004, 0.4173], ["O", "1a", 0.4691, 0.7183, 0.9884], ["O", "1a", 0.5469, 0.8482, 0.2607], ["O", "1a", 0.5629, 0.9653, 0.8328], ["O", "1a", 0.5809, 0.8458, 0.4429], ["O", "1a", 0.6044, 0.3346, 0.0537], ["O", "1a", 0.6515, 0.4082, 0.9078], ["O", "1a", 0.6773, 0.4866, 0.2336], ["O", "1a", 0.6986, 0.3779, 0.764], ["O", "1a", 0.7087, 0.8124, 0.0424], ["O", "1a", 0.7624, 0.0444, 0.5769], ["O", "1a", 0.8293, 0.5965, 0.8153], ["O", "1a", 0.8351, 0.4784, 0.4157], ["O", "1a", 0.8615, 0.4554, 0.0018], ["O", "1a", 0.9338, 0.0024, 0.189], ["O", "1a", 0.9411, 0.8382, 0.8487], ["O", "1a", 0.967, 0.5333, 0.5862], ["O", "1a", 0.9858, 0.0977, 0.657]], "relaxed_in": "r²SCAN", "starting_structure": "a calculated one from the Materials Project"}, "values": {"mean_charges_e": {"Ba": 1.69, "Pb": 1.39, "Zn": 1.34, "B": 2.42, "O": -1.57}, "charges_of_unlike_sites_e": {"O1": -1.55, "O2": -1.54, "O3": -1.65, "O4": -1.63, "O5": -1.54, "O6": -1.64, "O7": -1.5, "O8": -1.65, "O9": -1.43, "O10": -1.53, "O11": -1.63, "O12": -1.47, "O13": -1.64, "O14": -1.66, "O15": -1.63, "O16": -1.63, "O17": -1.65, "O18": -1.64, "O19": -1.47, "O20": -1.62, "O21": -1.53, "O22": -1.44, "O23": -1.65, "O24": -1.54, "O25": -1.64, "O26": -1.54, "O27": -1.63, "O28": -1.55, "O29": -1.54, "O30": -1.52, "O31": -1.47}, "mean_basin_volumes_Å3": {"Ba": 24.6, "Pb": 24.7, "Zn": 10.9, "B": 1.5, "O": 15.1}}, "ground_state": {"method": "r²SCAN", "program": "our DFT code", "energy_above_hull_meV_per_atom": 0, "magnetic_order": "none"}, "notes_on_the_results": {"notes": ["The remaining notes are on the crystal's structure and ground state.", "The ground state's band edges weren't searched for again with spin–orbit coupling, so its gap with that may be too wide."]}, "run_times": {"this_property": ["Our DFT code, r²SCAN single point with Bader charges (55 atoms, 72 k-points): 2.1 min on 16 vCPUs (AMD EPYC)."]}}